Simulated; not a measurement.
{"formula": "Ca2Zn5Si", "space_group": "Cmcm", "property": "orbital make-up of the electronic states", "method": {"name": "r²SCAN, with Löwdin's projections of the states", "program": "our DFT code", "known_error": "In our tests on 61 crystals, our DFT code and VASP agreed within 0.05 eV on a centre and 1 point on a share nine times in ten, but another choice of orbitals often changes a share by 10 to 60% of itself, and typically moves a centre by 0.1 eV, or by 0.3 for an early metal's d and 0.7 for a metal's p."}, "notes": ["Our DFT code projects the states on free atoms' orbitals, made orthogonal by Löwdin's method, and our own script averages over energy, so counts and shares are approximate.", "A shell's centre is the mean energy of the middle 80% of its filled states, over all its element's atoms, and its marks are the means around their 10% and 90% points. Its count includes its share of the bonds, so a formally empty shell has one too.", "In our tests against measurement (in arXiv:1505.05245 and arXiv:2007.11150), r²SCAN put the d states of Zn and Cd 1.6 to 3.2 eV too high.", "Energies are from the Fermi level, and states are counted down to −17 eV. A shell may have gaps between its marks, so its centre is a mean and needn't be a level. Weight in a distant band can pull a mark far out, and the centre too.", "Densities of states are of both spins, and are converged to about 5%, except beside narrow peaks and in dips. Those at the Fermi level are averaged over about 0.1 eV, so beside a steep edge they take in its tail.", "The empty d shell of Ca is projected on for the shares, and not for the counts.", "The d shell of Ca is wide enough to take in part of the neighbours' states, so its weight at the Fermi level can be too high."], "caution": "Some of these results are doubtful; see the notes after them.", "values": {"filled_shells": {"Zn 3d": {"electrons_per_atom": 10.0, "centre_eV": -7.4, "lower_mark_eV": -7.9, "upper_mark_eV": -6.9}, "Si 3p": {"electrons_per_atom": 4.1, "centre_eV": -2.13, "lower_mark_eV": -5.1, "upper_mark_eV": -0.5}}, "states_at_the_fermi_level_per_eV_per_atom": 0.52, "mean_states_per_eV_per_atom_in_ranges_from_the_fermi_level": {"−1.5 to 0 eV": 0.44, "−0.3 to 0 eV": 0.54, "0 to 0.3 eV": 0.42, "0 to 1.5 eV": 0.28}, "shares_at_the_fermi_level_percent": {"Ca 3d": 31, "Si 3p": 16, "Zn 3d": 1, "the rest": 51}, "states_at_the_fermi_level_per_eV_per_atom_of_its_element": {"Ca 3d": 0.65, "Zn 3d": 0.011, "Si 3p": 0.69}}, "structure": {"cell": {"a": 4.382, "b": 15.732, "c": 8.804}, "sites": [["Ca", "4a", 0, 0, 0], ["Ca", "4c", 0, 0.199, 0.25], ["Zn", "4c", 0, 0.4029, 0.25], ["Zn", "8f", 0, 0.1862, 0.6085], ["Zn", "8f", 0, 0.3506, 0.5223], ["Si", "4c", 0, 0.5583, 0.25]], "relaxed_in": "r²SCAN", "starting_structure": "a calculated one from the Alexandria database"}, "ground_state": {"method": "r²SCAN", "program": "our DFT code", "energy_above_hull_meV_per_atom": 43, "magnetic_order": "none"}, "notes_on_the_results": {"notes": ["Within 1.5 eV of the Fermi level the density of states, per eV and atom and averaged over about 0.1 eV, is highest (0.55) at −0.10 eV. It stays above half of that from −2.38 to +0.42 eV, which reaches beyond those 1.5 eV. Within 1.5 eV of the Fermi level it is lowest (0.22) at the upper end of that range.", "The rest of the states lies in shells that aren't named, such as most elements' outer s, or in no orbital, as between the atoms. At the Fermi level it is so large that the named shells are a poor description. Most metals' empty p shells aren't projected on, so their neighbours' counts and shares take in part of that weight."]}, "run_times": {"this_property": ["Our DFT code, r²SCAN single point with density of states, 2 runs (16 atoms, 324 k-points, 2,048-point k-mesh for the density of states): 74 to 75 s each on 16 vCPUs (AMD EPYC).", "Of these, the runs added for the analysis of the shells (methods run: r²SCAN) used 20 vCPU-minutes.", "Of these, the runs added for the analysis of the Fermi level (methods run: r²SCAN) used 20 vCPU-minutes.", "A calculation may also rest on runs that weren't added for it."]}}